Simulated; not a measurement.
{"formula": "YPd2Au4", "space_group": "I4/mmm", "property": "relaxed structure and formation energy", "method": {"name": "r²SCAN", "program": "our DFT code", "known_error": "On alloys and other crystals with few anions or none in our tests, it missed measured formation enthalpies by 0.05 eV per atom and volumes by 1.5% on average. Its competing phases and elements may have used any of our builds. Put on one zero, their energies agreed within 0.13 meV per atom in nine of ten, but about one magnetic run in fifty ended in another state."}, "notes": ["A learned potential took the relaxation's first steps, and DFT finished it. No distortion of lower symmetry was looked for, except any that an order of spins or orbitals brings, so the crystal may be unstable against one.", "The values with spin–orbit coupling rest on a further run, with no atom moved. All the others leave it out. In our tests on six compounds, our DFT code and VASP differed by 0.01 eV per atom on average in the coupling's effect on the formation energy.", "The hull is built from a list of measured and predicted phases of these elements, in the same method. Most of those were relaxed by a learned potential and then loosely by DFT, which in a few left the potential's cell as it was.", "In our tests the cohesive energies of 22 transition metals missed by 0.4 eV per atom on average, and a compound carries its elements' errors in proportion.", "The states at the Fermi level are averaged over about 0.1 eV.", "The formation energy is relative to hcp Y (ferromagnetic in r²SCAN, unlike the real metal; the moments lower that metal by about 40 meV per Y atom), fcc Pd (ferromagnetic in r²SCAN, unlike the real metal; the moments lower that metal by about 10 meV per Pd atom) and fcc Au.", "Our list of phases has no other structure of this formula, so none was compared."], "structure": {"cell": {"a": 6.937, "c": 5.357}, "sites": [["Y", "2a", 0, 0, 0], ["Pd", "4d", 0, 0.5, 0.25], ["Au", "8h", 0.3006, 0.3006, 0]], "relaxed_in": "r²SCAN", "before_relaxation": {"source": "a calculated one from the Alexandria database", "space_group": "I4/mmm", "cell": {"a": 7.001, "c": 5.409}, "sites": [["Y", "2a", 0, 0, 0], ["Pd", "4d", 0, 0.5, 0.25], ["Au", "8h", 0.3006, 0.3006, 0]]}}, "values": {"formation_energy_eV_per_atom": -0.503, "energy_above_hull_meV_per_atom": 38, "cohesive_energy_eV_per_atom": 4.22, "band_gap_eV": 0.0, "states_at_fermi_level_per_eV_per_atom": 0.44, "unenhanced_sommerfeld_coefficient_mJ_per_K2_per_mol_of_atoms": 1.05, "density_g_per_cm3": 14.04, "volume_Å3_per_atom": 18.41, "magnetic_order": "none", "formation_energy_with_spin_orbit_eV_per_atom": -0.513, "band_gap_with_spin_orbit_eV": 0.0, "states_at_fermi_level_with_spin_orbit_per_eV_per_atom": 0.48, "dimensions_of_bonding": 3, "is_polar": false, "nearest_neighbours_Å": {"Pd–Pd": 2.68, "Au–Au": 2.77, "Y–Au": 2.95}, "neighbours": {"Y": "12 Au (4 at 2.95 and 8 at 3.32 Å)", "Pd": "2 Pd at 2.68 Å and 8 Au at 2.84 Å", "Au": "4 Au (2 at 2.77 and 2 at 2.86 Å), 4 Pd at 2.84 Å and 3 Y (1 at 2.95 and 2 at 3.32 Å)"}, "shortest_distances_of_other_pairs_Å": {"Y–Pd": 3.72}, "lowest_mixture_of_other_formulas": [{"formula": "YPd2Au3", "space_group": "Imm2", "share_of_atoms": 0.762, "formation_energy_eV_per_atom": -0.63, "structure_is_by_analogy": true}, {"formula": "PdAu3", "space_group": "I4/mmm", "share_of_atoms": 0.127, "formation_energy_eV_per_atom": -0.092, "structure_is_from": "the Materials Project"}, {"formula": "YAu6", "space_group": "P4_2/ncm", "share_of_atoms": 0.111, "formation_energy_eV_per_atom": -0.448, "structure_is_by_analogy": true}], "energy_above_that_mixture_meV_per_atom": 38}, "notes_on_the_results": {"notes": ["No lower state came from starting with parallel spins."]}, "run_times": {"relaxation_and_ground_state": ["The learned potential PET-MAD, first guess at the structure, which DFT may not use (7 atoms): 14 s on 4 vCPUs (AMD EPYC).", "Our DFT code, r²SCAN single point, 5 runs (7 atoms): from 8 s (96 k-points, spin-polarised) to 14 s (9×9×9 k-mesh) on 4 vCPUs (AMD EPYC), summing to 50 s.", "Our DFT code, r²SCAN relaxation (7 atoms, 7×7×7 k-mesh, 5 steps): 14 s on 4 vCPUs (AMD EPYC).", "Our DFT code, r²SCAN relaxation (7 atoms, 9×9×9 k-mesh, 4 steps): 10 s on 16 vCPUs (AMD EPYC).", "Our DFT code, r²SCAN single point with band energies (7 atoms, 320 k-points, bands at 150 k-points): 22 s on 4 vCPUs (AMD EPYC).", "Our DFT code, r²SCAN single point with density of states (7 atoms, 6×6×6 k-mesh, 12×12×12 k-mesh for the density of states): 13 s on 4 vCPUs (AMD EPYC).", "Our DFT code, r²SCAN+SOC single point with density of states (7 atoms, 6×6×6 k-mesh, 12×12×12 k-mesh for the density of states): 17 s on 16 vCPUs (AMD EPYC).", "Together these used 15 vCPU-minutes."]}}